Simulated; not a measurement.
{"formula": "Hf3Ti3NiSb2", "space_group": "P-62m", "property": "relaxed structure and formation energy", "method": {"name": "r²SCAN", "program": "dft", "known_error": "On compounds other than oxides and halides in our tests, it missed measured formation enthalpies by 0.06 eV per atom and volumes by 1.6% on average. Its competing phases and elements may have used any of our builds. Put on one zero, their energies agreed within 0.13 meV per atom in nine of ten, but about one magnetic run in fifty ended in another state."}, "notes": ["A learned potential took the relaxation's first steps, and DFT finished it. No distortion of lower symmetry was looked for, except any that an order of spins or orbitals brings, so the crystal may be unstable against one.", "The values with spin–orbit coupling rest on a further run, with no atom moved and the spins started along c. All the others leave it out.", "The hull is built from a list of measured and predicted phases of these elements, in the same method. Most of those were relaxed by a learned potential and then loosely by DFT, which in a few left the potential's cell as it was.", "In our tests the cohesive energies of 22 transition metals missed by 0.4 eV per atom on average, and a compound carries its elements' errors in proportion.", "The states at the Fermi level are averaged over about 0.1 eV.", "Our list of phases has no other structure of this formula, so none was compared."], "caution": "Some of these results are doubtful; see the notes after them.", "values": {"formation_energy_eV_per_atom": -0.528, "energy_above_hull_meV_per_atom": 0, "cohesive_energy_eV_per_atom": 5.29, "band_gap_eV": 0.0, "states_at_fermi_level_per_eV_per_atom": 0.67, "unenhanced_sommerfeld_coefficient_mJ_per_K2_per_mol_of_atoms": 1.57, "density_g_per_cm3": 9.53, "volume_Å3_per_atom": 18.99, "magnetic_order": "antiferromagnetic", "kind_of_order_is_decided_in_this_method": false, "net_moment_μB_per_formula_unit": 0.0, "formation_energy_with_spin_orbit_eV_per_atom": -0.528, "band_gap_with_spin_orbit_eV": 0.0, "states_at_fermi_level_with_spin_orbit_per_eV_per_atom": 0.66, "dimensions_of_bonding": 3, "is_polar": false, "nearest_neighbours_Å": {"Ti–Ni": 2.5, "Hf–Ni": 2.86, "Ti–Sb": 2.9}, "neighbours": {"Hf": "1 Ni at 2.86 Å, 4 Sb at 2.91 Å, 6 Ti (4 at 3.09 and 2 at 3.33 Å) and 2 Hf at 3.65 Å", "Ti": "2 Ni at 2.50 Å (94° apart), 2 Sb at 2.90 Å, 2 Ti at 2.94 Å and 6 Hf (4 at 3.09 and 2 at 3.33 Å)", "Ni": "6 Ti at 2.50 Å and 3 Hf at 2.86 Å", "Sb": "3 Ti at 2.90 Å and 6 Hf at 2.91 Å"}, "shortest_distances_of_other_pairs_Å": {"Ni–Ni": 3.65, "Sb–Sb": 3.65}, "lowest_mixture_of_other_formulas": [{"formula": "Hf6NiSb2", "space_group": "P-62m", "share_of_atoms": 0.5, "formation_energy_eV_per_atom": -0.55, "structure_is_from": "the Materials Project"}, {"formula": "Ti6NiSb2", "space_group": "P-62m", "share_of_atoms": 0.5, "formation_energy_eV_per_atom": -0.486, "structure_is_by_analogy": true}], "energy_above_that_mixture_meV_per_atom": -10}, "structure": {"cell": {"a": 7.348, "c": 3.655}, "sites": [["Hf", "3f", 0.3897, 0, 0], ["Ti", "3g", 0.7688, 0, 0.5], ["Ni", "1a", 0, 0, 0], ["Sb", "2d", "1/3", "2/3", 0.5]], "relaxed_in": "r²SCAN", "before_relaxation": {"source": "a calculated one from the Open Quantum Materials Database", "space_group": "P-62m", "cell": {"a": 7.378, "c": 3.639}, "sites": [["Hf", "3f", 0.3895, 0, 0], ["Ti", "3g", 0.7677, 0, 0.5], ["Ni", "1a", 0, 0, 0], ["Sb", "2d", "1/3", "2/3", 0.5]]}}, "notes_on_the_results": {"notes": ["The formation energy is relative to hcp Hf, ω-Ti (lower in r²SCAN than its usual form), ferromagnetic fcc Ni and rhombohedral Sb.", "The magnetic order is undecided, since the lowest states are too close to rank with confidence. Only some starts reach its moments, and DFT often gives such a metal moments that the real one lacks, so this one's may not be real."]}, "run_times": {"relaxation_and_ground_state": ["The learned potential PET-OMat, first guess at the structure, which DFT may not use (9 atoms): 9 s on 4 vCPUs (AMD EPYC).", "r²SCAN single point, 17 runs: from 13 s (9 atoms, 250 k-points, light settings) to 92 s (18 atoms, 5×5×5 k-mesh, spin-polarised, light settings) on 4 vCPUs (AMD EPYC), summing to 9.6 min.", "r²SCAN single point, 4 runs (18 atoms, spin-polarised): from 39 s (180 k-points, light settings) to 2.8 min (512 k-points) on 16 vCPUs (AMD EPYC), summing to 5.2 min.", "r²SCAN relaxation, 2 runs (9 atoms, 250 k-points): 21 s (4 steps) and 31 s (5 steps) on 4 vCPUs (AMD EPYC).", "r²SCAN relaxation (18 atoms, 512 k-points, spin-polarised, 5 steps): 5.1 min on 16 vCPUs (Intel Xeon).", "r²SCAN single point with band energies (18 atoms, 512 k-points, bands at 115 k-points, spin-polarised): 3.4 min on 16 vCPUs (AMD EPYC).", "r²SCAN single point with density of states (18 atoms, 4×4×4 k-mesh, 8×8×8 k-mesh for the density of states, spin-polarised): 59 s on 16 vCPUs (Intel Xeon).", "r²SCAN+SOC single point with density of states (18 atoms, 4×4×4 k-mesh, 8×8×8 k-mesh for the density of states): 2.9 min on 16 vCPUs (AMD EPYC).", "Together these used 5.4 vCPU-hours."]}}